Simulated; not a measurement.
{"formula": "Li2In2SiSe6", "space_group": "Cc", "property": "relaxed structure and ground state", "method": {"name": "PBE", "program": "dft", "in_general": "The crystal is relaxed with density functional theory in a plane-wave PAW code, using PBE, a GGA functional, with spin. DFT starts from a learned potential's guess (PET-MAD or PET-OMat) where that lies near the starting structure, and from the starting structure too where the guess goes far. A few collinear magnetic orders are tried wherever a moment survives, and the relaxation keeps the starting symmetry unless such an order lowers it. All this is at 0 K, for perfectly ordered crystals, without zero-point energy, spin–orbit coupling, a Hubbard U or long-range dispersion forces."}, "structure": {"cell": {"a": 12.879, "b": 7.526, "c": 12.812, "beta": 109.84}, "sites": [["Li", "4a", 0, 0.1035, 0], ["Li", "4a", 0.2092, 0.3, 0.6634], ["In", "4a", 0.0188, 0.4048, 0.3103], ["In", "4a", 0.344, 0.0667, 0.0072], ["Si", "4a", 0.2732, 0.229, 0.2501], ["Se", "4a", 0.0158, 0.254, 0.4949], ["Se", "4a", 0.1985, 0.2587, 0.0622], ["Se", "4a", 0.2045, 0.0214, 0.8015], ["Se", "4a", 0.2262, 0.4756, 0.3294], ["Se", "4a", 0.3941, 0.2334, 0.62], ["Se", "4a", 0.4609, 0.2466, 0.3038]], "relaxed_in": "PBE", "starting_structure": "a measured one from the Crystallography Open Database", "before_relaxation": {"space_group": "Cc", "cell": {"a": 12.621, "b": 7.379, "c": 12.58, "beta": 109.7}, "sites": [["Li", "4a", 0, 0.099, 0], ["Li", "4a", 0.2094, 0.312, 0.6569], ["In", "4a", 0.0208, 0.4053, 0.3112], ["In", "4a", 0.3433, 0.0672, 0.0079], ["Si", "4a", 0.2745, 0.2318, 0.2524], ["Se", "4a", 0.0157, 0.2563, 0.4948], ["Se", "4a", 0.1995, 0.2632, 0.0634], ["Se", "4a", 0.2034, 0.0186, 0.8032], ["Se", "4a", 0.2287, 0.4793, 0.3331], ["Se", "4a", 0.3962, 0.2323, 0.6213], ["Se", "4a", 0.4631, 0.2473, 0.3029]]}}, "values": {"volume_Å3_per_atom": 26.55, "density_g_per_cm3": 4.24, "formation_energy_eV_per_atom": -0.759, "band_gap_eV": 1.5, "least_direct_gap_eV": 1.5, "magnetic_order": "none"}, "measured": ["Measured at an unlisted temperature: a = 12.621 Å, b = 7.379 Å, c = 12.580 Å and β = 109.70° (Yin et al., Inorganic Chemistry, 2012; COD 4329225). The relaxed volume is 5.9% larger. In the measured cell, the relaxed fractional coordinates put every atom within 0.13 Å of its measured place."], "notes_on_the_results": {"notes": ["Relaxed Li₂In₂SiSe₆: space group Cc, 22 atoms in the primitive cell, 26.55 Å³ per atom, 4.24 g/cm³", "Neighbours: Li1 has 4 Se (1 at 2.64, 2 at 2.67 and 1 at 2.70 Å) [LiSe₄, with angles of 87 to 122°]. Li2 has 4 Se (2 at 2.67, 1 at 2.71 and 1 at 2.76 Å) [LiSe₄, with angles of 89, 102, 117 and 121°]. In1 and In2 have 4 Se at 2.63 to 2.67 Å [InSe₄ tetrahedron, angles 92 to 118°]. Si has 4 Se (1 at 2.27, 2 at 2.28 and 1 at 2.29 Å) [SiSe₄ tetrahedron, angles 103 to 116°]. Se1 and Se5 have 2 In at 2.63 to 2.64 Å and 2 Li at 2.67 to 2.71 Å. Se2, Se3, Se4 and Se6 have 1 Si at 2.27 to 2.29 Å, 1 In at 2.64 to 2.67 Å and 1 Li at 2.64 to 2.76 Å. The shortest Li–Si distance is 3.72 Å, In–Si 3.73 Å and In–In 3.92 Å.", "DFT ends in this structure both from the starting structure and from a learned potential's guess.", "Formation energy: −0.759 eV per atom, from bcc Li (space group Im-3m), tetragonal In (space group I4/mmm), Si (space group Fd-3m) and trigonal Se (space group P3_121).", "Magnetism: no moments survive from a start with parallel spins.", "Band gap (PBE): 1.50 eV, direct, at Γ."]}, "run_times": {"this_calculation": ["The learned potential PET-MAD, first guess at the structure, which DFT may not use (22 atoms): 19 s on 4 vCPUs (AMD EPYC).", "PBE single point, 3 runs (22 atoms): from 36 s (64 k-points) to 53 s (24 k-points, spin-polarised) on 4 vCPUs (AMD EPYC), summing to 2.2 min.", "PBE relaxation (22 atoms, 18 k-points, 6 steps): 12 s on 16 vCPUs (AMD EPYC).", "PBE relaxation (22 atoms, 15 k-points, 5 steps): 26 s on 4 vCPUs (AMD EPYC).", "PBE single point with band energies (22 atoms, 18 k-points, bands at 60 k-points): 32 s on 16 vCPUs (Intel Xeon).", "PBE single point with band energies (22 atoms, 18 k-points, bands at 5 k-points): 21 s on 4 vCPUs (AMD EPYC).", "Together these used 25 vCPU-minutes."]}}